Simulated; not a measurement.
{"formula": "CaMnRh", "space_group": "P4/nmm", "property": "altermagnetism and spin splitting", "method": {"name": "r²SCAN", "program": "dft", "known_error": "Its classing of a given order agreed with a second analysis for all 137 antiferromagnets in our tests, so it is as sure as the calculated order and structure."}, "notes": ["These values belong to the calculated collinear order, which may well not be the real one, and another order would have others.", "The remaining notes are on the crystal's structure and ground state.", "r²SCAN can give a metal moments that are too large, or that the real one lacks, and can choose the wrong order.", "r²SCAN's large moments on Mn made several metals' volumes over 5% too large in our tests."], "caution": "The crystal's structure or ground state is in some doubt; see the notes after the results.", "values": {"is_altermagnet": false, "largest_spin_moment_within_a_sphere_μB": 3.9}, "structure": {"origin_choice": 2, "cell": {"a": 4.119, "c": 7.255}, "sites": [["Ca", "2c", 0.25, 0.25, 0.3436], ["Mn", "2a", 0.75, 0.25, 0], ["Rh", "2c", 0.25, 0.25, 0.7878]], "relaxed_in": "r²SCAN", "starting_structure": "a calculated one from the Alexandria database"}, "ground_state": {"method": "r²SCAN", "program": "dft", "energy_above_hull_meV_per_atom": 19, "magnetic_order": "antiferromagnetic"}, "notes_on_the_results": {"notes": ["In the calculated order, spins are opposed in 1/4 of the Mn–Mn pairs at 2.91 Å and in half at 4.12 Å. The real crystal's pattern can be another.", "It isn't an altermagnet, since a translation takes one spin's atoms to the other's, which makes the two spins' bands the same at every k-point. None of the orders that were searched is one.", "The remaining notes are on the crystal's structure and ground state.", "In its magnetic order, a distortion shifts atoms by up to 0.01 Å, which is averaged out in the structure that is given."]}}